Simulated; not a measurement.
{"formula": "Gd3NbO7", "space_group": "Cmcm", "property": "refractive index and optical absorption", "method": {"name": "r²SCAN by independent particles, moved to HSE06's gap, without excitons, local fields, phonons or spin–orbit coupling", "program": "dft", "known_error": "We have no test on magnets, and in our tests on 54 other crystals with direct gaps over 1.2 eV, it missed the refractive index measured below the gap by 3% on average."}, "notes": ["In a magnet one shift for all transitions is crude, and those within an ion's own shell, which colour many such crystals, are missing. r²SCAN misplaces the f levels of Gd, so the transitions from or to them are unreliable.", "The onsets share the error of HSE06's gap. In our tests on 35 oxides of early transition metals to which it gave over 4 eV, HSE06's gap was always wider than the measured one, mostly an edge of absorption, by 1.0 eV on average.", "Coordinates of k are in the reciprocal axes of the conventional cell.", "The remaining notes are on the crystal's structure and ground state.", "A crystal with this formula and space group has been made, but this one began from another, predicted structure, and needn't have the same arrangement of atoms.", "The gap in r²SCAN is typically 20 to 30% too narrow, by our tests.", "r²SCAN can choose the wrong magnetic order, or give one to a crystal that really has none."], "caution": "The crystal's structure or ground state is in some doubt; see the notes after the results.", "values": {"refractive_index_at_long_wavelengths": 2.12, "electronic_permittivity": 4.47, "refractive_index_at_589_nm": 2.17, "refractive_index_at_589_nm_by_polarisation": {"along a": 2.18, "along b": 2.18, "along c": 2.14}, "birefringence_at_long_wavelengths": 0.029, "birefringence_at_589_nm": 0.034, "abbe_number": 31, "onset_of_direct_absorption_at_1_per_μm_eV": 4.54, "onset_above_band_gap_eV": 0.43, "onset_of_direct_absorption_at_10_per_μm_eV": 5.02, "direct_absorption_at_589_nm_per_μm": 0, "efficiency_of_an_ideal_solar_cell_0.5_μm_thick_by_direct_absorption_percent": 0.0}, "structure": {"cell": {"a": 10.696, "b": 7.357, "c": 7.545}, "sites": [["Gd", "4a", 0, 0, 0], ["Gd", "8g", 0.2278, 0.292, 0.25], ["Nb", "4b", 0, 0.5, 0], ["O", "4c", 0, 0.4233, 0.25], ["O", "8g", 0.1317, 0.0226, 0.25], ["O", "16h", 0.1281, 0.3093, 0.5361]], "relaxed_in": "r²SCAN", "starting_structure": "a calculated one from the Alexandria database"}, "ground_state": {"method": "r²SCAN", "program": "dft", "energy_above_hull_meV_per_atom": 16, "magnetic_order": "ferrimagnetic", "kind_of_order_is_decided_in_this_method": false}, "notes_on_the_results": {"notes": ["Every transition is moved up by 1.09 eV, which makes the least direct gap 4.23 eV, as in HSE06. The band gap in HSE06 is 4.11 eV, and without a phonon or the flip of a spin nothing is absorbed between the two.", "The transition across r²SCAN's least direct gap, at the zone-boundary point k = (1, 0, 0), is forbidden or nearly so: its Kane energy 2|p|²/m is under 0.01 eV. The first transition at that point whose mean Kane energy is 1 eV or more lies 1.44 eV higher.", "Direct absorption that is under 1 per μm, but can still matter in a thick piece, begins at the least direct gap of 4.23 eV.", "Some polarisation reaches 1 per μm at 4.49 eV, and at 4.74 eV all of them do, a spread of 0.25 eV. By axis, it is first reached at 4.74 eV along a, 4.53 eV along b and 4.49 eV along c.", "Up to 11 eV, the mean ε₂, smoothed, has a peak of 4.6 at 6.3 eV.", "The remaining notes are on the crystal's structure and ground state.", "The crystal lies 16 meV per atom above another structure of this formula, one from the Materials Project in space group C222_1.", "The magnetic order is undecided, since the lowest states are too close to rank with confidence.", "The gap depends on the order: in r²SCAN and on the same k-points, another state, with opposed spins and no net moment, has a gap that is 0.24 eV wider."]}, "run_times": {"this_property": ["HSE06 single point with band energies (22 atoms, 36 k-points, bands at 3 k-points, spin-polarised): 98 s on 16 vCPUs (AMD EPYC).", "r²SCAN single point with independent-particle optics, 2 runs (22 atoms, 128 k-points, spin-polarised): 71 s (1 k-point for the optics, 117 empty bands) and 13 min (147 empty bands) on 16 vCPUs (AMD EPYC).", "Together these used 4.2 vCPU-hours."]}}